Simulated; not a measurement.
{"formula": "K2CaZnAs2", "space_group": "Ibam", "property": "orbital make-up of the electronic states", "method": {"name": "r²SCAN+rVV10, with Löwdin's projections of the states", "program": "our DFT code", "known_error": "In our tests on 61 crystals, our DFT code and VASP agreed within 0.05 eV on a centre and 1 point on a share nine times in ten, but another choice of orbitals often changes a share by 10 to 60% of itself, and typically moves a centre by 0.1 eV, or by 0.3 for an early metal's d and 0.7 for a metal's p."}, "notes": ["Our DFT code projects the states on free atoms' orbitals, made orthogonal by Löwdin's method, and our own script averages over energy, so counts and shares are approximate.", "A shell's centre is the mean energy of the middle 80% of its filled states, over all its element's atoms, and its marks are the means around their 10% and 90% points. Its count includes its share of the bonds, so a formally empty shell has one too.", "In our tests against measurement (in arXiv:1505.05245 and arXiv:2007.11150), r²SCAN put the d states of Zn and Cd 1.6 to 3.2 eV too high.", "Energies are from the valence-band top, and states are counted down to −17 eV. A shell may have gaps between its marks, so its centre is a mean and needn't be a level. Weight in a distant band can pull a mark far out, and the centre too.", "The shares of the highest filled and the lowest empty state are means over any states that are degenerate with them. Those within 0.3 eV can differ, since a flatter band nearby can outweigh that state.", "The empty d shell of Ca is projected on for the shares, and not for the counts.", "The d shell of Ca is wide enough to take in part of the neighbours' states, so its weight in the filled states can be too high.", "The remaining notes are on the crystal's structure and ground state.", "The gap in r²SCAN+rVV10 is typically 20 to 30% too narrow, by our tests."], "caution": "Some of these results are doubtful; see the notes after them.", "structure": {"cell": {"a": 6.68, "b": 14.918, "c": 6.745}, "sites": [["K", "8j", 0.2234, 0.3203, 0], ["Ca", "4a", 0, 0, 0.25], ["Zn", "4b", 0.5, 0, 0.25], ["As", "8j", 0.2197, 0.5933, 0]], "relaxed_in": "r²SCAN+rVV10", "starting_structure": "a calculated one from the Alexandria database"}, "values": {"filled_shells": {"K 3p": {"electrons_per_atom": 6.0, "centre_eV": -14.53, "lower_mark_eV": -14.6, "upper_mark_eV": -14.4}, "Zn 3d": {"electrons_per_atom": 10.0, "centre_eV": -6.46, "lower_mark_eV": -6.6, "upper_mark_eV": -6.4}, "As 4s": {"electrons_per_atom": 1.8, "centre_eV": -9.63, "lower_mark_eV": -10.1, "upper_mark_eV": -7.3}, "As 4p": {"electrons_per_atom": 4.8, "centre_eV": -1.27, "lower_mark_eV": -3.3, "upper_mark_eV": -0.4}}, "shares_within_0.3_eV_of_the_valence_band_top_percent": {"As 4p": 84, "Ca 3d": 8, "Zn 3d": 2, "the rest": 6}, "shares_within_0.3_eV_of_the_conduction_band_bottom_percent": {"As 4s": 28, "Ca 3d": 9, "As 4p": 6, "the rest": 57}, "shares_of_the_highest_filled_state_percent": {"As 4p": 91, "Zn 3d": 2, "Ca 3d": 1, "the rest": 6}, "shares_of_the_lowest_empty_state_percent": {"As 4s": 32, "Ca 3d": 5, "As 4p": 1, "the rest": 62}}, "ground_state": {"method": "r²SCAN+rVV10", "program": "our DFT code", "energy_above_hull_meV_per_atom": 37, "magnetic_order": "none"}, "notes_on_the_results": {"notes": ["The highest energy at which K 3p holds most of the states is −14.39 eV, and the next band begins 4.00 eV above that.", "The rest of the states lies in shells that aren't named, such as most elements' outer s, or in no orbital, as between the atoms. At the conduction-band bottom it is so large that the named shells are a poor description. Most metals' empty p shells aren't projected on, so their neighbours' counts and shares take in part of that weight."]}, "run_times": {"this_property": ["Our DFT code, r²SCAN+rVV10 single point with density of states, 2 runs (12 atoms, 4×4×4 k-mesh, 9×9×9 k-mesh for the density of states): 39 to 52 s each on 16 vCPUs (Intel Xeon).", "Of these, the runs added for the analysis of the shells (methods run: r²SCAN+rVV10) used 10 vCPU-minutes.", "Of these, the runs added for the analysis of the band edges (methods run: r²SCAN+rVV10) used 14 vCPU-minutes.", "A calculation may also rest on runs that weren't added for it."]}}